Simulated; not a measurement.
{"formula": "Li2AuTl", "space_group": "F-43m", "property": "electron–phonon coupling and superconductivity", "method": {"name": "An attempt at harmonic phonons and their coupling to the electrons by linear response in PBEsol, with spin–orbit coupling", "program": "dft", "known_error": "In our tests on 11 heavy superconductors it gave 0.4 to 3.4 times the measured transition temperatures, and typically 0.8 times."}, "notes": ["The second relaxation has no spin–orbit coupling.", "It's in PBEsol since we don't run r²SCAN's linear response with spin–orbit coupling.", "The remaining notes are on the crystal's structure and ground state.", "A real form can lie above another if it is made at high pressure or temperature. DFT can also misrank two forms, as r²SCAN puts rutile above anatase, and hcp Co above bcc."], "caution": "The crystal's structure or ground state is in some doubt; see the notes after the results.", "structure": {"cell": {"a": 6.584}, "sites": [["Li", "4a", 0, 0, 0], ["Li", "4c", 0.25, 0.25, 0.25], ["Au", "4b", 0.5, 0.5, 0.5], ["Tl", "4d", 0.75, 0.75, 0.75]], "relaxed_in": "r²SCAN", "starting_structure": "a measured one from the Crystallography Open Database"}, "values": {"electron_phonon_coupling_lambda": null, "superconducting_temperature_K": null}, "ground_state": {"method": "r²SCAN", "program": "dft", "energy_above_hull_meV_per_atom": 6, "magnetic_order": "none"}, "notes_on_the_results": {"notes": ["No value is given. In PBEsol it has an imaginary harmonic phonon, of 2.2i meV at q = (1, 0, 0) in the reciprocal axes of the cell that is given. The crystal may distort, or be held by its atoms' own motion, or the functional may be wrong. A mode this small can also come from too few k-points. Over the two modes of that frequency, Li has 56% of the atoms' mean square displacement, Au 23% and Tl 21%. Of the mean square motion between Li and its nearest neighbours (Li, Tl and Au), 3% is along the bonds and the rest across them. There were 2 runs, in which the phonons' mesh, the k-points and the Fermi surface's mesh stood for supercells of the following widths. At 14, 42 and 120 Å, a calculated phonon was imaginary, at 0.5i meV. At 18, 55 and 139 Å, a calculated phonon was imaginary, at 2.2i meV. For the linear response, the crystal was first relaxed again in PBEsol, where its volume is 2.0% smaller.", "The remaining notes are on the crystal's structure and ground state.", "Another structure of this formula, one from the Materials Project in space group Fm-3m, lies 6 meV per atom below the crystal."]}, "run_times": {"this_property": ["PBEsol single point (4 atoms, 5×5×5 k-mesh): 3 s on 4 vCPUs (AMD EPYC).", "PBEsol relaxation, 2 runs (4 atoms, 5 steps): 4 s (8×8×8 k-mesh) and 8 s (15×15×15 k-mesh) on 4 vCPUs (AMD EPYC).", "PBEsol+SOC DFPT electron–phonon coupling with its ground state, Boltzmann resistivity and Eliashberg equations, completed despite an imaginary phonon, 2 runs (4 atoms): 6.3 min (12×12×12 k-mesh, 4×4×4 q-mesh, 30×30×30 fine k- and q-mesh) and 8.4 min (9×9×9 k-mesh, 3×3×3 q-mesh, 26×26×26 fine k- and q-mesh) on 60 vCPUs (AMD EPYC).", "Together these used 15 vCPU-hours."]}}